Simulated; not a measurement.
{"formula": "MnIr5Al4", "space_group": "P4/mmm", "property": "plasma frequency and Fermi velocity", "method": {"name": "r²SCAN", "program": "The DFT code and BoltzTraP2 26.3.1", "known_error": "In our tests on 28 metals, its plasma frequencies missed the measured ones by 13% in the median and were mostly too high, most of all in the magnets Fe and FeSn, at 1.7 and 2.6 times the measured."}, "notes": ["BoltzTraP2 interpolated the bands from 234 irreducible k-points. The sums over the Fermi surface are at 300 K, without spin–orbit coupling. The plasma frequency is Drude's, unscreened. All electrons are taken to have one mean free path λ, which isn't calculated. Correlations that make electrons heavier are left out.", "These are the figures of the magnetic order that is given, and can change much with that order.", "The remaining notes are on the crystal's structure and ground state.", "r²SCAN can give a metal moments that are too large, or that the real one lacks, and can choose the wrong order."], "structure": {"cell": {"a": 3.001, "c": 15.058}, "sites": [["Mn", "1a", 0, 0, 0], ["Ir", "1d", 0.5, 0.5, 0.5], ["Ir", "2h", 0.5, 0.5, 0.106], ["Ir", "2h", 0.5, 0.5, 0.3028], ["Al", "2g", 0, 0, 0.1995], ["Al", "2g", 0, 0, 0.4]], "relaxed_in": "r²SCAN", "starting_structure": "a calculated one from the Alexandria database"}, "values": {"plasma_frequency_eV": 3.76, "rms_fermi_velocity_1e5_m_per_s": 7.37, "resistivity_times_mean_free_path_1e-16_ohm_m2": 27.2, "lowest_plasma_frequency_eV": 1.22, "highest_plasma_frequency_eV": 4.52, "resistivity_times_mean_free_path_along_best_axis_1e-16_ohm_m2": 19.0, "resistivity_times_mean_free_path_along_worst_axis_1e-16_ohm_m2": 195}, "ground_state": {"method": "r²SCAN", "program": "dft", "energy_above_hull_meV_per_atom": 9, "magnetic_order": "antiferromagnetic"}, "notes_on_the_results": {"notes": ["The plasma frequency is 4.52 eV in the ab plane and 1.22 along c, with a root mean square of 3.76. On their own k-mesh, these sums have 0.13 states per eV and atom at the Fermi level.", "The resistivity times λ is 19.0 × 10⁻¹⁶ Ω m² in the ab plane and 195 along c, with a harmonic mean of 27.2."]}, "run_times": {"this_property": ["r²SCAN single point with band energies, 5 runs (20 atoms, 324 k-points, spin-polarised): from 26 s (bands at 45 k-points) to 82 s (bands at 320 k-points) on 16 vCPUs (AMD EPYC), summing to 4.1 min.", "BoltzTraP2, band interpolation and Boltzmann transport, 3 runs (20 atoms): from 12 s (38 bands, 234 irreducible k-points) to 15 s (34 bands, 45 irreducible k-points) on 4 vCPUs (Intel Xeon), summing to 40 s.", "Together these used 69 vCPU-minutes."]}}